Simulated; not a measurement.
{"formula": "CsHgIBr2", "space_group": "P2_1/m", "property": "electric field gradients and quadrupole couplings", "method": {"name": "r²SCAN+rVV10", "program": "dft", "known_error": "These runs use's own PAW data, which differ from the ground state's."}, "notes": ["The gradients are for atoms at rest. Vzz is the tensor's principal value of largest size. A coupling is the size of eQVzz/h, for the isotope's tabulated quadrupole moment Q (Stone, IAEA, INDC(NDS)-0833, 2021). A site's number counts its element's sites in the structure's order.", "Spin–orbit coupling is left out, which can move the gradients at and beside Hg and I. In our tests it moved some heavy elements' by next to nothing, and Bi's in Bi₂Se₃ by over half.", "We haven't compared a gradient at Hg with measurement, so the known error doesn't cover it.", "The remaining notes are on the crystal's structure and ground state.", "The gap of a halide in r²SCAN+rVV10 is typically 25 to 35% too narrow, by our tests.", "With spin–orbit coupling a gap in r²SCAN+rVV10 is usually too narrow, so it needn't be nearer the real one than the gap without."], "caution": "Some of these results are doubtful; see the notes after them.", "structure": {"cell": {"a": 7.879, "b": 6.153, "c": 7.676, "beta": 92.01}, "sites": [["Cs", "2e", 0.2204, 0.25, 0.2405], ["Hg", "2e", 0.4248, 0.25, 0.7529], ["I", "2e", 0.0862, 0.25, 0.733], ["Br", "2e", 0.6462, 0.25, 0.0161], ["Br", "2e", 0.643, 0.25, 0.5032]], "relaxed_in": "r²SCAN+rVV10", "starting_structure": "a calculated one from the Alexandria database"}, "values": {"sites": {"Cs": {"Vzz_1e21_V_per_m2": 1.46, "asymmetry": 0.9, "isotope": "133Cs", "quadrupole_coupling_size_MHz": 0.121, "highest_NQR_line_MHz": 0.024}, "Hg": {"Vzz_1e21_V_per_m2": 46.6, "asymmetry": 0.46, "Vzz_axis": "along b", "isotope": "201Hg", "quadrupole_coupling_size_MHz": 436, "highest_NQR_line_MHz": 226}, "I": {"Vzz_1e21_V_per_m2": 69.4, "asymmetry": 0.02, "isotope": "127I", "quadrupole_coupling_size_MHz": 1155, "highest_NQR_line_MHz": 346}, "Br1": {"Vzz_1e21_V_per_m2": 31.2, "asymmetry": 0.06, "isotope": "79Br", "quadrupole_coupling_size_MHz": 233, "highest_NQR_line_MHz": 116}, "Br2": {"Vzz_1e21_V_per_m2": 31.7, "asymmetry": 0.02, "isotope": "79Br", "quadrupole_coupling_size_MHz": 236, "highest_NQR_line_MHz": 118}}}, "ground_state": {"method": "r²SCAN+rVV10", "program": "dft", "energy_above_hull_meV_per_atom": 13, "magnetic_order": "none"}, "notes_on_the_results": {"notes": ["Where the asymmetry is near 1, Vzz's sign and axis say little.", "The remaining notes are on the crystal's structure and ground state.", "The crystal's relaxation moved far from the starting structure."]}, "run_times": {"this_property": ["r²SCAN+rVV10 single point with electric field gradients (10 atoms, 120 k-points): 40 s on 4 vCPUs (Intel Xeon)."]}}